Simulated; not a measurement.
{"property": "migration barrier of a dopant or an impurity", "host": "SrTiO3", "host_structure": "tetragonal", "guest": "Mo", "defect": "interstitial Mo", "charge": 6, "unpaired_electrons": 0, "choice_of_charge": "A rough first look in r²SCAN tried the charges +6, +5, +4, +3 and +2. This one was taken as the lowest of those over part of the gap. It needn't be the stable one at a given Fermi level.", "definition": "The highest point of the lowest path that was found on which the guest can travel without end in at least one direction, counted from the defect's lowest form (a form is a relaxed local minimum), at a fixed charge and spin. As for diffusion in equilibrium, the path needn't pass through that form, though a guest that starts there has to get out of it first. The guest may take a host atom's site while that atom stays beside it (within 3.3 Å for the lowest form, unless the path has a lower one, and about 4.7 Å on the way, or 0.3 Å more in the larger cell). It leaves out the energy to form the defect, and any trapping at others.", "method": "Plane-wave PAW DFT in our DFT code, on the host's r²SCAN lattice, with the supercell fixed and all atoms free. Forms were relaxed from many starts and joined by climbing-image elastic bands, in r²SCAN at 420 eV, in 80 sites with one mean-value k-point. The search then went on from its low forms and hops in 270 sites with one mean-value k-point. In all it took 182 relaxations and 180 bands in r²SCAN. r²SCAN's barrier is from single points on the deciding structures, at 520 eV with 2×2×2 k-points. HSE06's adds to each of those the change from r²SCAN to HSE06 in the 80-site cell, where both relaxed the forms and the bands. HSE06 had no search of its own. The barrier has no spin polarisation. Single points at 420 eV, with the searches' k-points, then tested the lowest form and the highest saddle against r²SCAN's triplet and, if that lay under 2.5 eV above, against a start with opposite spins. Warnings about magnetism can come from those. A charged cell has a uniform background, and no correction, which would nearly cancel in a barrier. There is no zero-point, thermal, spin–orbit or added dispersion term.", "known_errors": "Against measured barriers of interstitials, r²SCAN missed 13 in covalent semiconductors, mostly silicon, by 0.11 eV on average (at worst 0.75 too low); 5 of H, Li and He in TiO₂, SnO₂ and In₂O₃ by 0.42 eV on average (at worst 1.15 too low); and 10 loosely measured ones, most in nitrides, by 0.43 eV on average (at worst 1.15 too low). HSE06 did about as well. None was of a halogen or in HfO₂, ZrO₂ or Al₂O₃, and a measured barrier can include trapping or be along a harder direction. The search can miss a lower form or path. A second one, with other random starts and twice the effort, moved 3 of 97 barriers by over 0.1 eV. VASP, on the same structures, came within 0.02 eV of 18 r²SCAN barriers of closed-shell defects in hosts with a gap, on average, and 0.11 at worst.", "doubts": ["Some of these results are doubtful; see the notes after them."], "migration_barrier_eV": {"r2SCAN": 3.28, "HSE06": 3.2}, "r2SCAN_barrier_is_for_travel": "in all three dimensions, to within about 0.05 eV", "directions": {"about": "These are r²SCAN's as relaxed, and those by extent count from form A. Directions and planes are in the conventional cell, and stand for their equivalents, which together may span more dimensions than one path does. All but the lowest had a lighter search, and so are upper bounds.", "r2SCAN_barriers_by_extent_of_travel_eV": {"along [0 0 1]": 3.29, "in all three dimensions": 3.31}, "if_it_never_rests_on_a_host_site": {"r2SCAN_barrier_eV": 1.94, "from_a_form_whose_r2SCAN_energy_is_eV": 1.35, "which_is": "Mo between the sites. Nearest to the guest are 6 O at 1.77 to 1.97 Å."}}, "path": {"about": "Structures and energies here are r²SCAN's as relaxed, before the final single points, and energies count from form A. A letter stands for all of a form's copies by symmetry, and a hop may be taken either way. Up to five of the lowest forms are listed, with those on the path. Other atoms than those named may lie well off their sites.", "forms": {"A": {"r2SCAN_energy_eV": 0.0, "is": "Mo on a site of Ti, with a displaced Ti atom 3.3 Å from it. Nearest to the guest are 6 O at 1.83 to 2.01 Å."}, "B": {"r2SCAN_energy_eV": 0.0, "is": "Mo on a site of Ti, with a displaced Ti atom 3.3 Å from it. Nearest to the guest are 6 O at 1.83 to 2.01 Å."}, "C": {"r2SCAN_energy_eV": 0.05, "is": "Mo on a site of Ti, with a displaced Ti atom 3.3 Å from it. Nearest to the guest are 6 O at 1.83 to 2.02 Å."}, "D": {"r2SCAN_energy_eV": 0.18, "is": "Mo on a site of Ti, with a displaced Ti atom 3.0 Å from it. Nearest to the guest are 5 O at 1.80 to 1.96 Å and 1 O at 2.18 Å."}, "E": {"r2SCAN_energy_eV": 0.19, "is": "Mo on a site of Ti, with a displaced Ti atom 3.0 Å from it. Nearest to the guest are 5 O at 1.80 to 1.96 Å and 1 O at 2.17 Å."}, "F": {"r2SCAN_energy_eV": 1.35, "is": "Mo between the sites. Nearest to the guest are 6 O at 1.77 to 1.97 Å."}, "G": {"r2SCAN_energy_eV": 1.35, "is": "Mo between the sites. Nearest to the guest are 6 O at 1.77 to 1.97 Å."}, "H": {"r2SCAN_energy_eV": 1.39, "is": "Mo between the sites. Nearest to the guest are 6 O at 1.77 to 1.98 Å."}, "I": {"r2SCAN_energy_eV": 1.41, "is": "Mo between the sites. Nearest to the guest are 6 O at 1.77 to 1.98 Å."}, "J": {"r2SCAN_energy_eV": 1.91, "is": "Mo between the sites. Nearest to the guest are 5 O at 1.73 to 1.87 Å."}, "K": {"r2SCAN_energy_eV": 1.93, "is": "Mo 0.9 Å from a site of O. Nearest to the guest are 5 O at 1.73 to 1.87 Å."}}, "hops": [{"hop": 1, "between": ["G", "F"], "largest_moves": "Mo by 0.8 Å, O by 0.8 Å, O by 0.8 Å, O by 0.8 Å and O by 0.8 Å", "r2SCAN_energies_along_it_eV": [1.37, 1.54, 2.07, 1.57, 1.36]}, {"hop": 2, "between": ["J", "G"], "largest_moves": "O by 0.9 Å and Mo by 0.8 Å", "r2SCAN_energies_along_it_eV": [1.91, 2.24, 1.72, 1.4, 1.37]}, {"hop": 3, "between": ["H", "J"], "largest_moves": "O by 0.8 Å, Mo by 0.8 Å and O by 0.7 Å", "r2SCAN_energies_along_it_eV": [1.4, 1.51, 2.23, 1.98, 1.91]}, {"hop": 4, "between": ["H", "I"], "largest_moves": "O by 0.9 Å, O by 0.8 Å, Mo by 0.8 Å, O by 0.8 Å and O by 0.8 Å", "r2SCAN_energies_along_it_eV": [1.4, 1.64, 2.1, 1.65, 1.42]}, {"hop": 5, "between": ["I", "K"], "largest_moves": "O by 0.9 Å and Mo by 0.8 Å", "r2SCAN_energies_along_it_eV": [1.42, 1.46, 1.73, 2.27, 2.02, 1.94]}, {"hop": 6, "between": ["G", "G"], "largest_moves": "Mo by 1.3 Å", "r2SCAN_energies_along_it_eV": [1.37, 1.53, 2.21, 3.06, 3.23, 3.29, 2.42, 1.72, 1.37], "is_the_highest": true}], "a_sequence_of_hops_that_repeats": [1, 2, 3, 4, 5, 5, 4, 3, 2, 6, 1], "at_the_highest_saddle": "Nearest to the guest are 5 O at 1.82 to 2.02 Å.", "r2SCAN_top_of_the_lowest_path_found_that_passes_through_A_as_relaxed_eV": 3.53}, "r2SCAN_as_relaxed_by_sites_in_the_supercell_eV": {"80": 3.46, "270": 3.29, "80, for the larger cell's form and saddle": 3.5}, "structures": {"about": "The cells are the host's r²SCAN ones. The atoms are those within 4.5 Å of the guest, in Å from it, as r²SCAN relaxed them. The saddle needn't lie beside the lowest form.", "space_group": "I4/mcm (140)", "conventional_cell_ang": [[5.518, 0.0, 0.0], [0.0, 5.518, 0.0], [0.0, 0.0, 7.827]], "supercell_ang": [[-16.554, 0.0, 0.0], [0.0, 16.554, 0.0], [8.277, -8.277, -11.741]], "lowest_form": ["Mo 0.00 0.00 0.00", "O -1.27 1.31 -0.11", "O -1.11 -1.47 0.10", "O 0.06 0.15 1.90", "O 0.05 -0.26 -1.91", "O 1.45 1.35 -0.34", "O 1.72 -1.01 0.24", "Ti 3.21 0.38 0.42", "Sr -0.05 2.78 2.03", "Sr -0.05 2.80 -2.04", "Sr -2.84 -0.01 -2.00", "Sr -2.85 0.00 2.03", "Sr -0.07 -2.87 -2.01", "Sr -0.04 -2.85 2.09", "Sr 2.65 -0.13 -2.36", "Sr 2.57 -0.19 2.79", "O 2.89 2.02 1.57", "Ti 2.76 -2.81 0.06", "Ti -2.85 2.82 0.04", "Ti -2.85 -2.85 0.04", "Ti -0.08 -0.04 -4.03", "Ti 2.70 2.99 -0.15", "Ti -0.15 -0.03 4.10", "O 1.30 -3.96 0.06", "O -4.00 -1.32 0.04", "O -2.67 2.65 1.92", "O -1.37 1.34 -3.77", "O 2.56 -2.73 -2.00", "O -1.45 -1.34 3.78", "O -2.72 -2.65 -1.97", "O -1.34 4.09 -0.03", "O 4.11 -1.26 -0.32", "O 1.36 1.39 -3.87", "O -4.11 1.39 -0.03", "O 4.08 1.33 -0.75", "O 1.39 4.16 0.24", "O -2.79 2.79 -1.95", "O -2.74 -2.86 1.93", "O 2.85 -2.72 1.98", "O -1.44 -4.20 -0.10", "O -1.41 1.37 3.98", "O -1.39 -1.39 -4.03", "O 1.22 -1.52 4.05"], "highest_saddle": ["Mo 0.00 0.00 0.00", "O 1.22 0.82 1.06", "O -0.90 -1.49 -0.61", "O 0.57 1.20 -1.30", "O -1.37 1.27 0.13", "O 1.41 -1.45 0.05", "O -1.61 -0.67 1.58", "Ti 0.31 2.64 0.34", "Ti -2.72 -0.53 0.03", "Sr 0.54 -0.81 -2.62", "Sr 0.52 -0.75 2.75", "Ti 3.24 -0.60 0.18", "O -2.73 -0.34 -1.88", "Ti 0.40 -3.34 0.11", "O 0.13 2.75 2.12", "O 3.02 -0.50 -1.89", "O 0.33 -3.13 1.98", "O 3.17 -0.74 2.08", "Sr -2.48 2.27 -1.92", "O 0.55 -3.32 -1.96", "O 1.85 3.46 -0.05", "O -0.89 3.84 -0.24", "Sr -2.47 2.26 2.17", "O -1.00 0.84 -3.79", "O -3.99 0.71 0.39", "O -3.67 -2.04 0.21", "O -1.01 0.86 4.00", "Sr 3.18 2.18 -1.92", "O 4.22 0.94 0.14", "O -1.14 -1.97 -3.80", "O 1.74 0.86 -3.99", "O 1.77 0.94 3.97", "Sr 3.17 2.24 2.18"]}, "notes_on_the_results": {"doubts": ["In r²SCAN a form with the displaced host atom further from the guest, or the host further rearranged, lies up to 0.1 eV below the lowest compact form. It isn't the zero here, so the barrier may be too low by that much, or the defect may break up before it travels."]}, "warnings_in_any_run_including_those_set_aside": {"cutoff_below_recommended": "The cutoff of 420 eV is below the recommended 500 eV.", "changed_orbitals": "An atom's p, d or f electrons moved to other orbitals or atoms between two SCF runs.", "neb_end_point": "The last end point has a residual force of 0.124 eV/Å, so the barrier from this end point is underestimated.", "neb_electronic_states": "The barrier may be based on energies from two different electronic states.", "barrier_in_doubt": "The path is highest at an end point, so it has no barrier, to the accuracy of force_tolerance.", "lost_moment": "An atom or the cell lost its initial magnetic moment."}, "run_times": ["a first look at one charge, with several r²SCAN relaxations side by side, in our DFT code (81 atoms): 444 s on 16 vCPUs (AMD EPYC).", "a stretch of the search, which is many r²SCAN relaxations and elastic bands, in our DFT code, 9 runs (81 to 271 atoms): 1,916 to 8,699 s each on 16 vCPUs (AMD EPYC).", "r²SCAN single point, in our DFT code, 2 runs (81 atoms): 21 to 24 s each on 16 vCPUs (AMD EPYC).", "r²SCAN single point, at the higher cutoff and on the finer mesh, in our DFT code, 6 runs (271 atoms): 349 to 422 s each on 16 vCPUs (AMD EPYC).", "relaxations in r²SCAN and then in HSE06, in our DFT code, 3 runs (81 atoms): 74 to 110 s each on 16 vCPUs (AMD EPYC).", "elastic bands in r²SCAN and then in HSE06, with their ends' relaxations, in our DFT code, 3 runs (81 atoms): 785 to 837 s each on 16 vCPUs (AMD EPYC).", "HSE06 single point, in our DFT code (81 atoms): 44 s on 16 vCPUs (AMD EPYC).", "r²SCAN single points that test a closed shell against spin-polarised states, in our DFT code (271 atoms): 908 s on 16 vCPUs (AMD EPYC).", "r²SCAN and HSE06 single points that test a closed shell against spin-polarised states, in our DFT code, 2 runs (81 atoms): 192 to 229 s each on 16 vCPUs (AMD EPYC)."]}